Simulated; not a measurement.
{"material": "3 layers of WSe₂, stacked as AbA BcB CaC, with added electrons or holes", "series": ["3 layers of WSe₂, stacked as AbA BcB CaC: the density of added electrons changes"], "method": "Plane-wave PAW DFT in VASP, for free-standing layers, in r²SCAN+rVV10, rev-vdW-DF2, rev-vdW-DF2 with spin–orbit coupling and LDA at 380 eV and 27×27 k-points. Each method's structures were relaxed with no field or carriers, and their atoms are held, so only the electrons respond. Electrons are added, or for a negative density taken away, with Fermi–Dirac fillings at 300 K and a truncated Coulomb interaction. So their field is the same on both sides, as between two distant, equal gates. A point is null where that field would pull the electrons out into the vacuum. Energies are the electrons' free energies. There is no magnetism, and spin–orbit coupling only where it's named, though it can decide which valleys the carriers fill. VASP's BRMIX warning comes at the first mixing, since the runs start from neutral atoms. Each layer's type of structure is assumed, and it may never have been made in that form. The FFT grids are set by hand, so that compared runs share them, and VASP warns wherever one is under its accurate size.", "definitions": "A stacking's letters are its planes' sites from the bottom, with capitals for the anions and a space between layers. The potential's step is the electrostatic potential in the vacuum above less that below, and so is positive where the dipole points up. With carriers, each side's sloping potential is carried on to the plane midway between the outermost atoms. Each list runs over the stated points.", "known_errors": ["Against measurements, r²SCAN+rVV10's mean absolute error, as a share of their mean, is 38% for the steps of MoS₂'s and WSe₂'s bilayers with up to 5×10¹² carriers/cm² (Deb et al., arXiv:2206.12215; 9 values, mostly too high; 82% in changes between like cases, with 8 of 13 the right way; mark missed). The marks are our own, and were set beforehand. In rev-vdW-DF2 with spin–orbit coupling the error is 52%, with 13 of those changes the right way. Those devices had one gate, where this calculation has two, and their authors warn that the probe underestimates the step under a gate.", "With the atoms held, the lattice's own response is missing."], "added_electrons_1e13_per_cm2": [-3, -1, -0.3, 0, 0.3, 1, 3], "stack": {"potential's_step_mV": {"r²SCAN+rVV10": [-35.7, -72.9, -88.2, -95.2, -82.9, -59.1, -19.9], "rev-vdW-DF2": [-39.9, -84.3, -99.9, -106.7, -96.6, -75.8, -34.9], "rev-vdW-DF2 with spin–orbit coupling": [-20.5, -46.7, -79.3, -105.9, -94.8, -72.4, -29.5], "LDA": [-73.7, -111.8, -126.2, -132.7, -122.7, -101.7, -56.6]}, "carriers'_share_on_each_layer_from_the_bottom": {"r²SCAN+rVV10": [[0.21, 0.48, 0.31], [0.17, 0.55, 0.28], [0.16, 0.57, 0.28], null, [0.38, 0.45, 0.17], [0.38, 0.43, 0.19], [0.38, 0.37, 0.25]], "rev-vdW-DF2": [[0.19, 0.48, 0.33], [0.16, 0.55, 0.29], [0.15, 0.57, 0.28], null, [0.38, 0.45, 0.17], [0.38, 0.43, 0.19], [0.37, 0.4, 0.23]], "rev-vdW-DF2 with spin–orbit coupling": [[0.28, 0.26, 0.46], [0.16, 0.31, 0.53], [0.08, 0.28, 0.64], null, [0.39, 0.44, 0.16], [0.39, 0.43, 0.18], [0.38, 0.39, 0.23]], "LDA": [[0.17, 0.53, 0.3], [0.15, 0.56, 0.29], [0.14, 0.57, 0.29], null, [0.39, 0.44, 0.17], [0.39, 0.43, 0.18], [0.38, 0.4, 0.21]]}, "Fermi_level_over_the_carriers'_band_edge_meV": {"r²SCAN+rVV10": [-70.0, -12.0, 29.0, null, -68.0, -34.0, -1.0], "rev-vdW-DF2": [-62.0, -9.0, 31.0, null, -67.0, -33.0, 2.0], "rev-vdW-DF2 with spin–orbit coupling": [-59.0, -15.0, 19.0, null, -43.0, -6.0, 38.0], "LDA": [-72.0, -11.0, 29.0, null, -63.0, -29.0, 7.0]}}, "r²SCAN+rVV10_structure_of_the_stack": {"cell_A": [[2.8606, -1.6516, 0.0], [2.8606, 1.6516, 0.0], [0.0, 0.0, 31.0]], "fractional_positions": {"Se": "0.0000 0.0000 0.2328; 0.0000 0.0000 0.3403; 0.3333 0.3333 0.4462; 0.3333 0.3333 0.5538; 0.6667 0.6667 0.6597; 0.6667 0.6667 0.7672", "W": "0.3333 0.3333 0.2865; 0.6667 0.6667 0.5000; 0.0000 0.0000 0.7135"}}, "run_times": ["r²SCAN+rVV10 relaxation in VASP, 2 runs (3 atoms): 64 to 112 s each on 8 vCPUs (AMD EPYC).", "r²SCAN+rVV10 relaxation in VASP (9 atoms): 371 s on 16 vCPUs (AMD EPYC).", "r²SCAN+rVV10 single point with carriers in VASP, 7 runs (9 atoms): 150 to 318 s each on 32 vCPUs (AMD EPYC).", "rev-vdW-DF2 relaxation in VASP, 2 runs (3 to 9 atoms): 74 to 252 s each on 8 vCPUs (AMD EPYC).", "rev-vdW-DF2 single point with carriers in VASP, 7 runs (9 atoms): 92 to 146 s each on 32 vCPUs (AMD EPYC).", "rev-vdW-DF2 single point with carriers and spin–orbit coupling in VASP, 7 runs (9 atoms): 610 to 1,011 s each on 32 vCPUs (AMD EPYC, Intel Xeon).", "LDA relaxation in VASP, 2 runs (3 to 9 atoms): 29 to 251 s each on 8 vCPUs (AMD EPYC).", "LDA single point with carriers in VASP, 7 runs (9 atoms): 43 to 93 s each on 32 vCPUs (AMD EPYC, Intel Xeon)."]}